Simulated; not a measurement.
{"property": "formation energy and charge levels of a defect in a 2D semiconductor or insulator", "host": "monolayer MoSSe (Janus 2H)", "formula": "MoSSe", "defect": "an interstitial of C inside the layer", "symbol": "C_i", "series": ["Interstitials in monolayer MoSSe, with what is put in changing", "Monolayers with C as an interstitial, with the host changing"], "method": "Plane-wave PAW DFT in our DFT code, on a free-standing monolayer that repeats only in its plane, with no symmetry and no vibrations. r²SCAN+rVV10 made 100 rough relaxations in a cell of 48 sites at one k-point, from different sites, remade bonds, random moves and net spins, and from the lowest neutral shapes among 120 relaxations in a learned potential. The search had no starts from the learned potential PET-MAD. In 3,051 other cases its starts gave a neutral form over 0.1 eV (4% of a typical gap) below the other first starts' in 1.0%, and such a form of another defect in 2.4%. That test covered only neutral states. r²SCAN+rVV10 relaxed the lowest few at each charge in the main cell of 108 sites at Γ, and HSE06, which has no dispersion here, relaxed the lowest few of those, and each charge's shape at the next. r²SCAN+rVV10 also tried HSE06's lowest. rev-vdW-DF2 relaxed only r²SCAN+rVV10's lowest, or failing that HSE06's. Each of these three functionals has its own lattice, which is held. Forces were brought under 0.025 eV/Å. The charges from −2 to +2 were tried. The screened hybrid is a single point on HSE06's structure. It is r²SCAN with a share of exact exchange that follows the sheet's calculated screening, from 6% at short range to 100% at long range. Spin–orbit coupling is only in the values that name it, which are single points with any moment along the normal. Each listed charge's lowest state in the main cell was tested by our DFT code's search for lower electronic states. A charged cell is corrected to a lone defect by our own form of the dielectric-slab correction (after Komsa and others, Phys. Rev. X 4, 031044), with r²SCAN+rVV10's static polarisabilities and the far atoms' potentials.", "lab_check_and_known_error": "This kind missed its lab check for levels, sites and ionisation energies, and passed it for the type of doping. The levels were measured by tunnelling in Mo and W dichalcogenides on substrates, while these sheets are free, and are themselves uncertain by 0.1 to 0.35 eV. With spin–orbit shifts added, HSE06's one-electron levels missed 21 measured depths by 0.30 eV on average (14% of the gap, against a mark of 10%), mostly by being shallower, and ordered 87% of clearly different pairs rightly. Its charge transition levels missed 12 by 0.29 eV (15%), the screened hybrid's by 0.27 (14%), and both ordered only 55% rightly. HSE06 had the measured type of doping in 24 of 26 cases, and the site, shape or spin in 10 of 14, some of them measured on thicker crystals, and two hosts' ionisation energies missed by 3% on average. Before doubtful measurements were set aside those were 25 of 29, 10 of 15 and, for three hosts, 6%. No formation energy was checked against a measurement. In r²SCAN+rVV10, and mostly in Mo and W dichalcogenides, a cell about twice as large moved formation energies and levels by 0.02 eV on average (under 1% of the mean energy or gap), though a shallow carrier's can move by 0.2. In that functional VASP repeated 49 formation energies to 0.02 eV on average (0.7% of their mean size), and 99 levels to under 0.01 eV (0.3% of the gap). In 59 cases from across this kind, a search with three times the starts found an HSE06 state that was over 0.1 eV lower (4% of a typical gap) at 10 of 195 charges, by up to 0.85 eV, though at none in a Mo or W dichalcogenide.", "definitions": "A defect counts as named while its guests stay near their sites and no other atom leaves its own by most of a bond. Other defects of the same atoms, such as swaps, weren't searched in full. Charge transition levels are thermodynamic, between the lowest shapes and spins found at each charge, and include the weakly screened energy of charging a sheet in vacuum. Of the band gaps, only the screened hybrid's and G₀W₀'s have that energy too, so a level just beyond another method's edge (a negative depth) can be inside a free sheet's gap. The screened hybrid's depths can be a few tenths of an eV too large, as its gap is mostly wider than G₀W₀'s and lacks spin–orbit coupling. A substrate or a dielectric would narrow the gap, and make donors and acceptors shallower. A carrier spreads over the cell if its mean weight on the outer half of the atoms is over 60% of that on all. A charge that is only such a carrier isn't counted, and a method that doesn't hold a charge has no value for its levels. A defect that is positive at mid-gap acts as a donor, and one that is negative as an acceptor, while a neutral one may still be a deep trap. There two charges are given where a level lies within 0.1 eV, and a neutral defect's spread carrier counts as given up. The screening length is 2π times the in-plane polarisability. One-electron levels are Kohn–Sham eigenvalues above that method's valence band, aligned by the far atoms with no charge correction. They're among the ten bands on either side of the last filled one, less those that spread over the cell. Without spin or spin–orbit coupling each holds two electrons. HSE06's solid reservoirs have r²SCAN+rVV10's cells, which are scaled to its own minimum unless they hold layers, chains or molecules. In a limit that is rich in one of the host's elements, the monolayer sets the other's, and no further compound is considered. A method in which the monolayer is unstable against its elements has no such limits. Heights count from the bent sheet, and nearest atoms are in Å from the defect's middle, with z along the normal. Moments are Hirshfeld's. A small v is a vacancy.", "notes": ["In HSE06 and r²SCAN+rVV10 neutral C_i is metastable, since the same atoms are lower as another defect, which is described at the end. No barrier between them was calculated, and no other neutral value is of that form.", "In HSE06 the level to the charge -2 lies well inside the conduction band, and isn't listed."], "host_values": {"vacuum": "Energies count from the mean of the two faces' vacuum levels. In HSE06 that of the S face, at positive z, lies 0.78 eV above the Se face's.", "lattice_constants_Å": {"HSE06": [3.215], "r²SCAN+rVV10": [3.237], "rev-vdW-DF2": [3.236]}, "bonds_in_HSE06_Å": {"Mo–S": [2.4], "Mo–Se": [2.5]}, "band_gap_eV": {"HSE06": 2.1, "screened hybrid": 2.59, "r²SCAN+rVV10": 1.67, "rev-vdW-DF2": 1.61, "r²SCAN+rVV10 with spin–orbit coupling": 1.6, "G₀W₀ from r²SCAN, on HSE06's structure": 2.33}, "valence_band_from_the_vacuum_eV": {"HSE06": -6.07, "screened hybrid": -6.33, "r²SCAN+rVV10": -5.88, "rev-vdW-DF2": -5.86, "r²SCAN+rVV10 with spin–orbit coupling": -5.82}, "static_screening_length_in_r²SCAN+rVV10_Å": 46.3, "formation_energy_eV_per_formula_unit": {"HSE06": -2.58, "r²SCAN+rVV10": -2.38, "rev-vdW-DF2": -2.23}}, "formation_energy_when_neutral_eV": {"caution": "Some of these results are doubtful; see the notes after them.", "from graphite": {"HSE06": 4.42, "r²SCAN+rVV10": 4.33, "rev-vdW-DF2": 4.08}, "notes_on_the_results": {"caution": ["At the charge 0 the same atoms were 1.0 eV lower as another defect, in HSE06, which isn't counted."]}}, "energy_released_as_the_free_neutral_atom_joins_the_sheet_eV": {"HSE06": 3.27, "r²SCAN+rVV10": 3.38, "rev-vdW-DF2": 3.73}, "agreement_of_the_methods": "HSE06, r²SCAN+rVV10 and rev-vdW-DF2 agree on the sign of the formation energy from the elements, and span 0.34 eV, or 8% of the largest. HSE06, screened hybrid, r²SCAN+rVV10 and rev-vdW-DF2 agree on its charge at mid-gap. From the vacuum, the 4 functionals' (+2/+1) levels span 0.10 eV, or 5% of HSE06's gap. From the vacuum, the 4 functionals' (+1/0) levels span 0.06 eV, or 3% of HSE06's gap. From the vacuum, the 3 functionals' (0/-1) levels span 0.06 eV, or 3% of HSE06's gap. From the vacuum, the 4 functionals' (+2/0) levels span 0.08 eV, or 4% of HSE06's gap.", "states": [{"charge": 2, "method": "HSE06", "net_spin_μB": 0, "structure": "One C lies 1.13 Å from the sheet's middle plane, with 1 S at 1.60 Å and 3 Mo at 1.91 and 2.27 (×2) Å. Of the host's atoms, these have drawn apart: Mo–S from 2.40 to 3.50 Å.", "Bader_charges_e": ["C -1.14"], "charge_correction_eV": 3.01, "nearest_atoms": ["C 0.00 0.00 1.20", "S 0.00 1.11 2.36", "Mo 0.00 -1.52 0.03", "Mo -1.53 1.42 0.33", "Mo 1.53 1.42 0.33", "Se 0.00 0.53 -1.49", "S 1.60 -2.41 1.60", "S -1.60 -2.41 1.60", "S 3.23 0.42 1.71", "S -3.23 0.42 1.71", "Mo 3.22 -1.42 0.14", "Mo -3.22 -1.42 0.14", "S -1.65 3.42 1.70", "S 1.65 3.42 1.70"], "next_states_found": [{"higher_by_eV": {"HSE06": 0.58}, "net_spin_μB": 0, "structure": "One C lies 0.19 Å from the sheet's middle plane, in a hollow, with 1 S at 1.87 Å, 3 Mo at 1.94 (×2) and 2.40 Å and 1 Se at 2.11 Å."}]}, {"charge": 1, "method": "HSE06", "net_spin_μB": 1, "structure": "One C lies 0.25 Å from the sheet's middle plane, in a hollow, with 1 S at 1.94 Å, 3 Mo at 1.99 (×2) and 2.21 Å and 1 Se at 2.31 Å.", "largest_moments_μB": ["Mo 0.23", "Mo 0.23", "Mo 0.23", "C 0.11"], "Bader_charges_e": ["C -0.71"], "charge_correction_eV": 0.75, "nearest_atoms": ["C 0.00 0.00 0.29", "S 0.00 -1.41 1.62", "Mo 1.86 -0.67 0.12", "Mo -1.86 -0.67 0.12", "Mo 0.00 2.21 0.17", "Se 0.00 -1.46 -1.50", "S -1.74 1.29 1.66", "S 1.74 1.29 1.67", "Se -1.66 1.28 -1.55", "Se 1.66 1.28 -1.55", "Mo 0.00 -3.35 0.13"]}, {"charge": 0, "method": "HSE06", "net_spin_μB": 0, "structure": "One C lies 0.10 Å from the sheet's middle plane, in a hollow, with 3 Mo at 2.04 Å.", "Bader_charges_e": ["C -0.67"], "nearest_atoms": ["C 0.00 0.00 0.12", "Mo 0.00 2.04 0.11", "Mo 1.76 -1.02 0.11", "Mo -1.76 -1.02 0.11", "S 1.65 0.95 1.61", "S 0.00 -1.91 1.61", "S -1.66 0.96 1.61", "Se 1.64 0.95 -1.56", "Se 0.00 -1.89 -1.56", "Se -1.64 0.95 -1.56", "Mo 3.25 1.88 0.10", "Mo -3.25 1.88 0.10", "Mo 0.00 -3.75 0.10"]}, {"charge": -1, "method": "HSE06", "net_spin_μB": 1, "structure": "One C lies 0.43 Å from the sheet's middle plane, in a hollow, with 1 S at 1.79 Å and 3 Mo at 2.04 (×2) and 2.12 Å.", "largest_moments_μB": ["Mo 0.67", "Mo 0.08", "Mo 0.08", "C 0.06"], "Bader_charges_e": ["C -0.75"], "charge_correction_eV": 0.72, "nearest_atoms": ["C 0.00 0.00 0.48", "S 0.00 -1.33 1.68", "Mo -1.84 -0.82 0.12", "Mo 1.84 -0.82 0.12", "Mo 0.00 2.11 0.29", "S -1.81 1.16 1.69", "S 1.81 1.16 1.69", "Se 0.00 -1.67 -1.53", "Se -1.63 1.15 -1.49", "Se 1.63 1.15 -1.49", "Mo 0.00 -3.52 0.09"], "next_states_found": [{"higher_by_eV": {"HSE06": 0.02}, "net_spin_μB": 1, "structure": "One C lies 1.20 Å from the sheet's middle plane, bridging two atoms, with 2 S at 1.73 and 1.75 Å and 2 Mo at 2.12 Å. Of the host's atoms, these have drawn apart: Mo–S from 2.40 to 3.06 Å and Mo–S from 2.40 to 3.30 Å. The sheet bends by 0.2 Å across the cell."}]}], "lowest_neutral_shapes_of_the_search": [{"method": "r²SCAN+rVV10, roughly, in the small cell", "above_the_lowest_eV": 0.0, "net_spin_μB": 0, "structure": "One C lies 0.09 Å from the sheet's middle plane, in a hollow, with 3 Mo at 2.04 Å."}, {"method": "r²SCAN+rVV10, roughly, in the small cell", "above_the_lowest_eV": 0.83, "net_spin_μB": 0, "structure": "One C lies 1.04 Å from the sheet's middle plane, bridging two atoms, with 2 S at 1.76 and 1.85 Å and 3 Mo at 2.05, 2.12 and 2.76 Å. Of the host's atoms, these have drawn apart: Mo–S from 2.41 to 3.23 Å."}, {"method": "r²SCAN+rVV10, roughly, in the small cell", "above_the_lowest_eV": 1.1, "net_spin_μB": 0, "structure": "One C lies 0.35 Å from the sheet's middle plane, in a hollow, with 3 Mo at 1.95, 2.00 and 2.66 Å, 1 Se at 1.99 Å and 1 S at 2.15 Å. Of the host's atoms, these have drawn apart: Mo–Se from 2.52 to 3.40 Å."}, {"method": "r²SCAN+rVV10, roughly, in the small cell", "above_the_lowest_eV": 1.36, "net_spin_μB": 0, "structure": "One C lies 0.72 Å from the sheet's middle plane, in a hollow, with 2 Se at 1.90 and 2.04 Å and 3 Mo at 2.01, 2.21 and 2.65 Å. Of the host's atoms, these have drawn together: Mo–Mo from 3.24 to 2.87 Å. Of the host's atoms, these have drawn apart: Mo–Se from 2.52 to 3.45 Å."}], "the_same_neutral_atoms_as_another_defect": {"lower_by_eV": {"HSE06": 1.03, "r²SCAN+rVV10": 1.05}, "method": "HSE06", "net_spin_μB": 0, "structure": "One S lies 0.99 Å outwards and 0.66 Å sideways from a site of S, with 1 C at 1.65 Å and 1 Mo at 2.62 Å. From it, that site's other neighbours are 2 Mo at 3.42 Å. One C lies 0.41 Å inwards and 0.21 Å sideways from a site of S, with 1 S at 1.65 Å and 3 Mo at 2.10 (×2) and 2.23 Å."}, "run_times": ["r²SCAN+rVV10 single point in our DFT code (48 atoms): 18 s on 4 vCPUs (AMD EPYC).", "r²SCAN+rVV10 rough relaxations of the search, up to eight in turn, in our DFT code, 18 runs (49 atoms): 42 to 1,711 s each on 4 vCPUs (AMD EPYC 9755).", "relaxations with a learned potential, and not DFT (49 atoms): 9 s on one shared H100.", "r²SCAN+rVV10 single point in our DFT code, 7 runs (108 to 109 atoms): 32 to 190 s each on 16 vCPUs (AMD EPYC, AMD EPYC 9755).", "r²SCAN+rVV10 relaxation in our DFT code, 11 runs (109 atoms): 76 to 337 s each on 16 vCPUs (AMD EPYC 9755, Intel Xeon 6975P-C).", "HSE06 single point in our DFT code (108 atoms): 18 s on one H200.", "HSE06 relaxation in our DFT code, 14 runs (109 atoms): 14 to 45 s each on one H100.", "r²SCAN+rVV10 search for a lower electronic state in our DFT code, 7 runs (109 atoms): 463 to 1,578 s each on 16 vCPUs (AMD EPYC 9755).", "HSE06 search for a lower electronic state in our DFT code, 7 runs (109 atoms): 35 to 63 s each on one H100.", "screened hybrid single point in our DFT code (108 atoms): 24 s on one H200.", "screened hybrid single point with a search for a lower electronic state in our DFT code, 5 runs (109 atoms): 37 to 105 s each on one H100.", "rev-vdW-DF2 single point in our DFT code (108 atoms): 30 s on 16 vCPUs (AMD EPYC).", "rev-vdW-DF2 relaxation with a search for a lower electronic state in our DFT code, 5 runs (109 atoms): 118 to 408 s each on 16 vCPUs (AMD EPYC 9755).", "r²SCAN+rVV10 spin–orbit single point in our DFT code (108 atoms): 14 s on one H200.", "r²SCAN+rVV10 spin–orbit single point with a search for a lower electronic state in our DFT code, 5 runs (109 atoms): 20 to 48 s each on one H100."]}